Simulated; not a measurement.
{"formula": "CuSCN", "space_group": "R3m", "property": "Bader charges", "method": {"name": "r²SCAN, with Bader's analysis of the density", "program": "our DFT code", "known_error": "In our tests on over 100 crystals, our DFT code's and VASP's mean charges of an element differed by 0.01 e in the median, and by about 0.3 e at most, in perchlorates, where our DFT code's match a calculation with all the electrons."}, "notes": ["A Bader charge is not an oxidation state: in a salt it's usually smaller, and in an alloy it also counts how the atoms share the space.", "Our own script averages the atoms' charges, and gives any maximum of the density on a bond between two like atoms of a non-metal or metalloid to those atoms.", "The remaining notes are on the crystal's structure and ground state.", "r²SCAN puts Cu's and Ag's filled d levels too high, so such a compound's gap is typically 0.6 to 1.1 eV too narrow, and can close."], "structure": {"cell": {"a": 3.788, "c": 16.378}, "sites": [["Cu", "3a", 0, 0, 0], ["C", "3a", 0, 0, 0.1861], ["N", "3a", 0, 0, 0.115], ["S", "3a", 0, 0, 0.2876]], "relaxed_in": "r²SCAN", "starting_structure": "a calculated one from the Materials Project"}, "values": {"mean_charges_e": {"Cu": 0.66, "C": 0.61, "N": -1.36, "S": 0.08}, "mean_basin_volumes_Å3": {"Cu": 14.0, "C": 11.7, "N": 21.3, "S": 20.9}}, "ground_state": {"method": "r²SCAN", "program": "our DFT code", "energy_above_hull_meV_per_atom": 286, "magnetic_order": "none"}, "run_times": {"this_property": ["Our DFT code, r²SCAN single point with Bader charges (4 atoms, 675 k-points): 8 s on 4 vCPUs (AMD EPYC)."]}}